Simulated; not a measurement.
{"formula": "K2SrP4O12", "space_group": "I-4", "property": "point defect", "of": {"defect": "Tm on Sr's site"}, "method": {"name": "r²SCAN supercell at one k-point, searched from several starting structures in PBEsol, corrected for its size, and set against HSE06's band edges, with the 4f electrons of Tm held in the core, as many as Tm³⁺ has", "program": "VASP 6.6.1, with our DFT code for the band edges and the permittivity, and pydefect 0.10.1 for the correction", "known_error": "This sort of defect wasn't checked systematically, but donors' levels deeper than 0.1 eV were 0.4 eV from measured ones on average, and anion vacancies' 0.6 eV; any level at which the 4f shell of Tm gains or loses an electron is missing, and so is any charge that needs one; formation energies were 0.5 eV off for Schottky and Frenkel pairs, nearly all in halides, and a like calculation of neutral oxygen vacancies was 0.8 eV off."}, "notes": ["Charges from +1 to −1 were calculated, in a supercell of 76 atoms whose images lie 10.5 Å apart. There, at one k-point, VASP relaxed eight defect structures with PBEsol, and then, with r²SCAN, the best at each charge that the defect held. A relaxation stops, often at its first step in the second functional, once it is predicted to gain under 4 meV more in the first or 8 meV in the second, and that gain is counted. One that runs out of steps may have up to 50 meV left. The size correction (after Kumagai and Oba) uses a static permittivity of 5.5 to 6.1 by axis.", "The 4f electrons of Tm are held in the core, so any band edge, level or trapping that they would bring is left out.", "Places off the site weren't searched at a charge of +1, and so small an ion may lie lower at one. Only the nearest neighbours are listed, so longer bonds may be left out. HSE06 often makes so wide a gap too narrow, by a few tenths of an eV or, in the widest, by over 2 eV, so levels may lie further from one edge or both than is given, and one just inside the true gap may be missed. The edges' error also passes into the formation energies of charged states, and of those with a shallow or localised carrier.", "The remaining notes are on the crystal's structure and ground state.", "The gap in r²SCAN is typically 20 to 30% too narrow, by our tests."], "caution": "Some of these results are doubtful; see the notes after them.", "structure": {"cell": {"a": 7.441, "c": 10.164}, "sites": [["K", "4e", 0, 0, 0.1737], ["Sr", "2c", 0, 0.5, 0.25], ["P", "8g", 0.1586, 0.2193, 0.5338], ["O", "8g", 0.0535, 0.8045, 0.5651], ["O", "8g", 0.1134, 0.6926, 0.0415], ["O", "8g", 0.1887, 0.7521, 0.3369]], "relaxed_in": "r²SCAN", "starting_structure": "a measured one from the Crystallography Open Database"}, "values": {"host_band_gap_eV": 7.64, "stable_charges": [1, 0], "further_charges_may_be_stable": true, "transition_levels": [{"charges": "+1/0", "above_valence_band_eV": null, "below_conduction_band_eV": null}], "formation_energy_with_fermi_level_at_valence_band_top_eV": {"+1": -3.78, "0": null}, "formation_energy_with_fermi_level_in_mid_gap_eV": 0.05, "growth_for_these_energies": {"favours_the_defect": "most", "chemical_potentials_from_elements_at_0_K_eV": {"Tm": -7.61, "Sr": -6.17}, "in_equilibrium_with": ["elemental P", "solid KPO₃ from the Materials Project", "solid TmPO₄ from the Materials Project", "solid TmP₃O₉ (structure by analogy)"]}, "unpaired_electrons_outside_4f_shells": {"+1": 0, "0": 1}}, "ground_state": {"method": "r²SCAN", "program": "our DFT code", "energy_above_hull_meV_per_atom": 0, "magnetic_order": "none"}, "notes_on_the_results": {"notes": ["Aligned by the mean electrostatic potential, HSE06's valence-band top lies 0.84 eV below r²SCAN's, and its conduction-band bottom 0.27 eV above r²SCAN's, whose gap is 6.53 eV with the supercell's settings. Unless it is said below, a deep level stays put while those edges move, so its depth changes by that edge's shift.", "It isn't known whether the defect can turn negative.", "At a charge of +1, it has 8 O at 2.29 to 2.45 Å, where Sr had 8 O at 2.50 to 2.69 Å. At a charge of 0 the defect has the localised electron. 32% of its orbital is on one P, with 52% in all on three O nearby. The P's 4 bonds to O, of 1.48 to 1.61 Å, lengthen by between 0.04 and 0.59 Å. The P moves 0.24 Å relative to those neighbours.", "The following capture's numbers are only for information, and aren't settled, since the energy of one of its two charges isn't. At a charge of 0 the defect can capture a hole from the valence-band top, which frees 5.54 eV. The atoms then move, by 5.1 amu^½ Å in mass-weighted distance, and give 3.73 eV to phonons, so the emission peaks at 1.81 eV. Of that relaxation, 0.44 eV is the correction for the cell's size, mostly for the ions' polarisation beyond it. The motion and its forces are only those within the cell. By the forces that set off that motion, the phonons' mean energy is 53 meV, and so the Huang–Rhys factor is 71. That makes the band 1.05 eV wide at half its height in the cold, and 1.19 eV at 300 K. The two states' parabolas cross 0.22 eV up, which is the classical barrier to capture without light. Any error in HSE06's gap passes into these energies.", "At a charge of 0 the electron is loosely trapped. In our tests such ones came out up to 1.1 eV deeper than in HSE06, so that charge's energy and levels aren't settled.", "These numbers aren't settled, and are only for information. With the Fermi level at the valence-band top, the formation energy came out at 1.77 eV at a charge of 0. A localised carrier's energy is from an orbital of the distorted cell without it, and moves with its band edge from r²SCAN to HSE06. Counted from the valence-band top, the runs put the level (+1/0) at 5.54 eV.", "O₂ is taken as no richer than at 1000 K and 1 bar, and all else is at 0 K. With the Fermi level less than 3.78 eV above the valence-band top its energy is below zero, so it would form until it had pushed the Fermi level back."]}, "run_times": {"this_property": ["Our DFT code, r²SCAN single point (19 atoms, 45 k-points): 7 s on 4 vCPUs (Intel Xeon).", "Our DFT code, HSE06 single point with band energies (19 atoms, 16 k-points, bands at 1 k-point): 42 s on 16 vCPUs (Intel Xeon).", "Our DFT code, r²SCAN single point with band energies (19 atoms, 4×4×4 k-mesh, bands at 4 k-points): 13 s on 4 vCPUs (Intel Xeon).", "Our DFT code, r²SCAN DFPT Γ-point phonons, permittivity and Born charges with their ground state (19 atoms, 45 k-points): 7.2 min on 16 vCPUs (Intel Xeon).", "pydefect, finite-size charge corrections, 15 runs: 2 to 5 s each on 4 vCPUs (AMD EPYC), summing to 45 s.", "Its runs, timed or not, include those on the perfect crystal, and any on an element, but not those behind its hull of competing phases."]}}